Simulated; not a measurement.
{"formula": "Y2IrSi", "space_group": "P2_1/m", "property": "plasma frequency and Fermi velocity", "method": {"name": "r²SCAN", "program": "The DFT code and BoltzTraP2 26.3.1", "known_error": "In our tests on 28 metals, its plasma frequencies missed the measured ones by 13% in the median and were mostly too high, most of all in the magnets Fe and FeSn, at 1.7 and 2.6 times the measured."}, "notes": ["BoltzTraP2 interpolated the bands from 2369 irreducible k-points. The sums over the Fermi surface are at 300 K, without spin–orbit coupling. The plasma frequency is Drude's, unscreened. All electrons are taken to have one mean free path λ, which isn't calculated. Correlations that make electrons heavier are left out."], "values": {"plasma_frequency_eV": 3.03, "rms_fermi_velocity_1e5_m_per_s": 3.59, "resistivity_times_mean_free_path_1e-16_ohm_m2": 20.3, "lowest_plasma_frequency_eV": 2.44, "highest_plasma_frequency_eV": 3.75, "resistivity_times_mean_free_path_along_best_axis_1e-16_ohm_m2": 13.7, "resistivity_times_mean_free_path_along_worst_axis_1e-16_ohm_m2": 30.4}, "structure": {"cell": {"a": 5.597, "b": 4.151, "c": 8.029, "beta": 108.32}, "sites": [["Y", "2e", 0.1956, 0.25, 0.4142], ["Y", "2e", 0.7274, 0.25, 0.9382], ["Ir", "2e", 0.1629, 0.25, 0.7778], ["Si", "2e", 0.6426, 0.25, 0.2873]], "relaxed_in": "r²SCAN", "starting_structure": "a calculated one from the Alexandria database"}, "ground_state": {"method": "r²SCAN", "program": "dft", "energy_above_hull_meV_per_atom": 59, "magnetic_order": "none"}, "notes_on_the_results": {"notes": ["The plasma frequency is 3.75 eV along b, 2.74 at 22° from [101] and 2.44 along [10−1], with a root mean square of 3.03. On their own k-mesh, these sums have 0.60 states per eV and atom at the Fermi level.", "The resistivity times λ is 13.7 × 10⁻¹⁶ Ω m² along b, 24.0 at 19° from [101] and 30.4 at 2° from [10−1], with a harmonic mean of 20.3.", "The remaining notes are on the crystal's structure and ground state.", "Another structure of this formula, one from Alexandria in space group Amm2, lies 15 meV per atom below the crystal."]}, "run_times": {"this_property": ["r²SCAN single point with band energies, 8 runs (8 atoms, 240 k-points): from 8 s to 24 s (both of those: bands at 320 k-points) on 16 vCPUs, summing to 2.2 min.", "BoltzTraP2, band interpolation and Boltzmann transport, 4 runs (8 atoms, 7 bands): from 4 s (126 irreducible k-points) to 27 s (2,369 irreducible k-points) on 4 vCPUs (AMD EPYC), summing to 42 s.", "Together these used 37 vCPU-minutes."]}}